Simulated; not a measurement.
{"formula": "Be2SeS", "space_group": "I-42d", "property": "point defect", "of": {"defect": "interstitial Se"}, "method": {"name": "r²SCAN supercell at one k-point, searched from several starting structures in PBEsol, corrected for its size, and set against HSE06's band edges", "program": "VASP 6.6.1, with our DFT code for the band edges and the permittivity, and pydefect 0.10.1 for the correction"}, "notes": ["The remaining notes are on the crystal's structure and ground state.", "The gap in r²SCAN is typically 20 to 30% too narrow, by our tests."], "caution": "Some of these results are doubtful; see the notes after them.", "values": {"host_band_gap_eV": 3.7, "stable_charges": [2, 1, 0, -2], "transition_levels": [{"charges": "+2/+1", "above_valence_band_eV": 0.4, "below_conduction_band_eV": 3.3}, {"charges": "+1/0", "above_valence_band_eV": 0.59, "below_conduction_band_eV": 3.1}, {"charges": "0/-2", "above_valence_band_eV": 3.47, "below_conduction_band_eV": 0.22}], "formation_energy_with_fermi_level_at_valence_band_top_eV": {"+2": 3.02, "+1": 3.42, "0": 4.01, "-2": 10.96}, "formation_energy_with_fermi_level_in_mid_gap_eV": 4.01, "growth_for_these_energies": {"favours_the_defect": "most", "chemical_potentials_from_elements_at_0_K_eV": {"Se": 0.0}, "in_equilibrium_with": ["the phases into which the crystal would decompose, in its place", "elemental Se"]}, "opposite_growth": {"chemical_potentials_from_elements_at_0_K_eV": {"Se": -1.88}, "in_equilibrium_with": ["the phases into which the crystal would decompose, in its place", "elemental Be", "solid BeSe from the Materials Project"], "adds_to_formation_energy_eV": 1.88}, "unpaired_electrons": {"+2": 0, "+1": 1, "0": 0, "-2": 0}}, "structure": {"cell": {"a": 5.015, "c": 10.022}, "sites": [["Be", "8d", 0.268, 0.25, 0.125], ["Se", "4a", 0, 0, 0], ["S", "4b", 0, 0, 0.5]], "relaxed_in": "r²SCAN", "starting_structure": "a calculated one from the Alexandria database"}, "ground_state": {"method": "r²SCAN", "program": "our DFT code", "energy_above_hull_meV_per_atom": 10, "magnetic_order": "none"}, "notes_on_the_results": {"notes": ["Charges from +2 to −2 were calculated, in a supercell of 64 atoms whose images lie 10.0 Å apart. There, at one mean-value k-point, away from Γ, VASP relaxed 43 defect structures with PBEsol, and then, with r²SCAN, the best at each charge that the defect held. A relaxation stops, often at its first step in the second functional, once it is predicted to gain under 4 meV more in the first or 8 meV in the second, and that gain is counted. One that runs out of steps may have up to 50 meV left. The size correction (after Kumagai and Oba) uses a static permittivity of 7.3.", "Aligned by the mean electrostatic potential, HSE06's valence-band top lies 0.38 eV below r²SCAN's, and its conduction-band bottom 0.04 eV above r²SCAN's, whose gap is 3.27 eV with the supercell's settings. Unless it is said below, a deep level stays put while those edges move, so its depth changes by that edge's shift.", "The level (0/−2) takes more than one electron at once (negative U), and there the charge −1 lies 0.41 eV higher with its hole self-trapped (and its self-interaction taken out).", "At a charge of −2, it has 4 Be at 2.18 to 2.24 Å, and one S atom has moved 3.3 Å away from it. At a charge of 0, it has 4 Be at 2.17 to 2.22 Å, and one S atom has moved 3.5 Å away from it. At a charge of +1, with one unpaired electron and 54% of the atoms' spin on two S, it has 4 Be at 2.15 to 2.22 Å, and one S atom has moved 3.5 Å away from it. At a charge of +2, it has 1 Be at 2.08 Å and 2 Se at 2.36 Å, and one Be atom has moved 1.2 Å away from it.", "These energies put the crystal 10 meV per atom above its competing phases of other formulas, which is within the functional's error, so it is taken as level with them, which narrows the chemical potentials' range or fixes them.", "The following capture's numbers are only for information, and aren't settled, since one of its two states is never stable. At a charge of −1 the defect can capture an electron from the conduction-band bottom, which frees 0.64 eV. The atoms then move, and give 0.82 eV to phonons, which is more than that, so it gives off no light. Of that relaxation, 0.08 eV is the correction for the cell's size, mostly for the ions' polarisation beyond it. The motion and its forces are only those within the cell. By the forces that set off that motion, the phonons' mean energy is 49 meV, and so the Huang–Rhys factor is 17. The two states' parabolas cross 0.01 eV up, which is the classical barrier to capture without light. Any error in HSE06's gap passes into these energies. This capture is at the level (−1/−2), 3.06 eV above the valence-band top and 0.64 eV below the conduction-band bottom. That isn't among the levels above, since the state at a charge of −1 misses being stable by 0.41 eV where it comes nearest. In that state the hole traps itself. It is shared by two S, which close from 2.65 to 2.38 Å and hold 32% and 26% of its orbital. Stiff modes rule the phonons' mean energy, so the Huang–Rhys factor is a lower bound.", "That near the conduction-band bottom, and at so high a charge, (0/−2) may not lie in the gap at all, given the error of the correction for the cell's size. At charges of +2, 0 and −2, 13 of the structures began with this Se exchanged with a nearby S. Low-lying results were relaxed at neighbouring charges too. The promising ones were relaxed with r²SCAN too, and were to count only where they lay over 0.05 eV below the best other structure. In VASP's runs with r²SCAN, those led to a lower structure than the rest of the search did, by 0.26 eV at +1, 0.49 eV at 0 and 1.05 eV at −2. At +1, 0 and −2 this Se has taken the place of one S, and lies 0.03 Å from that site. So the defect is there really Se on S's site, with an interstitial S 3.33 to 3.53 Å away. At +1 that S has 1 S at 1.96 Å and 2 Be at 2.00 to 2.12 Å. At 0 that S is bonded to one of the host's S, at 1.98 Å. No barrier between the forms was calculated, so a higher one may persist, with other levels. Not every stable charge has that form, and a level between two forms holds only in equilibrium, since the atoms have to change places. At +2 a structure with this Se on S's site and one with it sharing Be's site are about equally low, so which of them the defect takes is uncertain. The distortions that might trap a carrier at −2 were sought only on the Se and the atoms nearest it, which needn't include the displaced S. Once this Se has the site of one S, and that atom lies about 3.9 Å away or more, the two are taken as separate defects, and aren't counted here. Those may together cost less.", "With the Fermi level at the valence-band top, the formation energy is 7.90 eV at a charge of −1. By these runs that charge is never stable.", "The charge +1 is stable by only 0.10 eV, which is within this method's error, so it may not be stable at all. Each charge's spin was chosen at a k-point that splits degenerate levels, and in PBEsol unless another came close there, so a higher one may be the true one. Only its likeliest places were calculated, so a lower one may have been missed. Only the nearest neighbours are listed, so longer bonds may be left out. HSE06 often makes so wide a gap too narrow, by a few tenths of an eV or, in the widest, by over 2 eV, so levels may lie further from one edge or both than is given, and one just inside the true gap may be missed. The edges' error also passes into the formation energies of charged states, and of those with a shallow or localised carrier."], "on_the_method": {"known_error": "This sort of defect wasn't checked systematically, but donors' levels deeper than 0.1 eV were 0.4 eV from measured ones on average, and anion vacancies' 0.6 eV; formation energies were 0.5 eV off for Schottky and Frenkel pairs, nearly all in halides, and a like calculation of neutral oxygen vacancies was 0.8 eV off."}}, "run_times": {"this_property": ["Our DFT code, r²SCAN single point (8 atoms, 75 k-points): 5 s on 4 vCPUs (Intel Xeon).", "Our DFT code, HSE06 single point with band energies (8 atoms, 75 k-points, bands at 1 k-point): 10 s on 16 vCPUs (AMD EPYC).", "Our DFT code, r²SCAN single point with band energies (8 atoms, 147 k-points, bands at 4 k-points): 6 s on 4 vCPUs (Intel Xeon).", "Our DFT code, r²SCAN DFPT Γ-point phonons, permittivity and Born charges with their ground state (8 atoms, 75 k-points, further k-points of its own for the field's response): 25 s on 4 vCPUs (AMD EPYC).", "pydefect, finite-size charge corrections, 52 runs: 1 to 5 s each on 4 vCPUs, summing to 2.4 min.", "Its runs, timed or not, include those on the perfect crystal, and any on an element, but not those behind its hull of competing phases."]}}